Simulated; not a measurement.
{"material": "I4/mcm Fe₂B(001) on P2₁3 PtAl(100)", "family": "joints between two conductors", "design": {"substrate": "PtAl", "film": "Fe2B", "fit": 1}, "method": "One abrupt interface between two stoichiometric slabs in vacuum, at 0 K, with the film strained to the substrate. Indices are on the axes of each space group's standard setting. Each crystal was relaxed beforehand in r²SCAN+rVV10 in VASP. The learned potential PET-MAD ranked its faces and endings, and with D3 chose the arrangement, and but for magnetic metals and some other magnets set the film's thinning and inner displacements and each slab's far face, which DFT holds as they are. r²SCAN+rVV10 in our DFT code (PAW, 480 eV, dipole correction) relaxed up to 6 Å on each side of the interface, and the same atoms of each slab alone, for up to three pairs of endings. The values are those of the pair with the highest work of separation less the cost of its two cuts, which is the potential's less what the bare slabs gain in DFT.", "check_against_measurements": {"summary": "The works were compared with published values for 30 pairs. The 6 pairs of solid elements, whose values rest on estimated surface energies, were 0.27 J/m² off (root mean square), but the 24 of a metal on a carbide, nitride or boride, mostly measured as liquid drops and then raised by 28% (the median by which the solid metals' calculated surface energies exceed their liquids' measured surface tensions), were 1.3 J/m² too high on average, and their differences hardly beat predicting none (1.15 against 1.26 J/m²). The work functions of 41 faces, nearly all of elements, were 0.31 eV off, and 0.11 eV too low on average. Works between other compounds, and the distance, are unchecked. About a fifth of the library was added after this comparison: most of its magnets, ordered alloys and semimetals, every crystal of over 24 atoms, and those with Pr, Nd or a noble gas.", "properties": {"work of separation": {"bar": "missed, with an error in a change of 1.18 J/m², against a bar of 0.45 and 1.44 for predicting no change", "least_change_taken_as_resolved": "1.45 J/m²"}, "contact potential": {"bar": "missed, with an error in a change of 0.41 eV, against a bar of 0.30 and 0.82 for predicting no change", "least_change_taken_as_resolved": "0.45 eV"}}}, "warnings": ["Nothing tests how far the two crystals would react in time, or whether this interface could be grown. Other faces, endings or oxygen contents can give very different values."], "substrate": {"formula": "PtAl", "space_group": "P2_13", "lattice_lengths_A": [4.869, 4.869, 4.869], "face": "(100)", "cells_in_the_ending": 1, "outer_planes_before_relaxing": "PtAl, PtAl at 0.9 Å, PtAl at 2.4 Å", "on_the_relaxed_bare_face": "each element's outermost atom lies at a depth of 0.0 Å for Al and 0.0 Å for Pt", "bare_work_function_eV": 4.56}, "film": {"formula": "Fe2B", "space_group": "I4/mcm", "lattice_lengths_A": [5.081, 5.081, 4.226], "face": "(001)", "cells_in_the_ending": 1, "outer_planes_before_relaxing": "B₂, Fe₄ at 1.1 Å, B₂ at 2.1 Å", "on_the_relaxed_bare_face": "each element's outermost atom lies at a depth of 0.0 Å for B and 0.8 Å for Fe", "note": "The lattice lengths are the unstrained crystal's, and the bare levels the strained film's.", "bare_work_function_eV": 5.31}, "fit": "1 cell of Fe₂B(001) on 1 of PtAl(100), with [100] along [010], in 23.7 Å² and 56 atoms; the film is strained by −4.2% and −4.2% in the plane and +4.6% along its normal", "values": {"work_of_separation_J_per_m2": 3.52, "shortest_distance_across_A": 2.18, "contact_potential_eV": 0.76}, "standard_errors": {}, "definitions": {"work_of_separation_J_per_m2": "The energy to part the interface into two relaxed slabs, with the film still strained.", "shortest_distance_across_A": "The shortest distance between an atom of the substrate and one of the film.", "contact_potential_eV": "The film's work function less the substrate's, on the bare faces that join."}, "search": ["the learned potential PET-MAD, with D3's dispersion, relaxed 32 placings of 3 pairs of endings, and has a work of separation of 4.72 J/m² for this one", "PtAl ends, before relaxing and in one cell of its face, in PtAl, PtAl at 0.9 Å, PtAl at 2.4 Å", "Fe₂B ends, before relaxing and in one cell of its face, in B₂, Fe₄ at 1.1 Å, B₂ at 2.1 Å", "the potential has no spin, and was given Cr in place of Fe", "in the search, ferromagnetic Fe₂B kept its bulk's structure throughout"], "other_endings": ["in the same DFT with Fe₂B ending in B, Fe₄ at 1.1 Å, B₂ at 2.1 Å (the cut goes through a plane of B₂, and leaves it partly filled, with B), which ranks 0.29 J/m² behind: contact potential +0.79 eV and work of separation 3.53 J/m², with a bare work function of 5.35 eV for Fe₂B and B–Pt nearest across (its joined cell's furthest atom, of B, moved 0.31 Å)", "in the same DFT with Fe₂B ending in Fe₄, B₂ at 1.1 Å, Fe₄ at 2.1 Å, which ranks 0.53 J/m² behind: contact potential +0.56 eV and work of separation 3.72 J/m², with a bare work function of 5.11 eV for Fe₂B and Fe–Al nearest across (its joined cell's furthest atom, of Al, moved 0.27 Å)"], "bonding": "shortest distance across 2.18 Å (B–Pt, the film's atom first); contacts within 1.17 times their covalent radii and 0.7 Å of both atoms' shortest: B–Pt 12.7 per nm² at 2.18–2.29 Å, B–Al 8.4 per nm² at 2.31–2.35 Å, Fe–Al 12.7 per nm² at 2.56–2.68 Å, Fe–Pt 12.7 per nm² at 2.65–2.80 Å", "structure": {"cell_A": [[4.869, 0.0, 0.0], [0.0, 4.869, 0.0], [0.0, 0.0, 38.4]], "symbols": "Pt Al Al Pt Pt Al Al Pt Pt Al Al Pt Pt Al Al Pt Pt Al Al Pt Fe Fe Fe Fe B B Fe Fe Fe Fe B B Fe Fe Fe Fe B B Fe Fe Fe Fe B B Fe Fe Fe Fe B B Fe Fe Fe Fe B B", "substrate_atoms": 20, "positions_from_the_learned_potential_A": [[1.98, 2.85, 7.33], [4.38, 1.97, 7.28], [2.02, 0.45, 8.01], [4.45, 4.41, 8.1], [0.47, 1.95, 9.7], [2.92, 2.9, 9.64], [0.46, 4.39, 10.54], [2.89, 0.46, 10.55], [1.97, 2.9, 12.06], [4.41, 1.98, 12.07], [1.97, 0.46, 12.96], [4.4, 4.4, 12.98], [0.48, 1.96, 14.5], [2.9, 2.9, 14.49], [0.48, 4.39, 15.38], [2.9, 0.48, 15.41], [1.97, 2.89, 16.94], [4.41, 1.96, 16.93], [1.98, 0.51, 17.82], [4.4, 4.35, 17.75], [3.44, 1.94, 31.12], [1.81, 0.31, 31.12], [4.24, 4.38, 31.12], [1.0, 2.75, 31.12], [2.62, 3.56, 30.02], [0.19, 1.13, 30.02], [1.0, 4.38, 28.91], [4.24, 2.75, 28.91], [1.81, 1.94, 28.91], [3.44, 0.31, 28.91], [0.19, 1.13, 27.81], [2.62, 3.56, 27.81], [3.44, 1.94, 26.7], [1.81, 0.31, 26.7], [4.24, 4.38, 26.7], [1.0, 2.75, 26.7], [2.62, 3.56, 25.6], [0.19, 1.13, 25.6], [1.0, 4.38, 24.49], [4.24, 2.75, 24.49], [1.81, 1.94, 24.49], [3.44, 0.31, 24.49], [0.19, 1.13, 23.39], [2.62, 3.56, 23.39], [3.44, 1.94, 22.28], [1.81, 0.31, 22.28], [4.24, 4.38, 22.28], [1.0, 2.75, 22.28], [2.62, 3.56, 21.18], [0.19, 1.13, 21.18], [1.0, 4.38, 20.07], [4.24, 2.75, 20.07], [1.81, 1.94, 20.07], [3.44, 0.31, 20.07], [0.19, 1.13, 18.97], [2.62, 3.56, 18.97]], "relaxed_positions_A": [[1.98, 2.85, 7.33], [4.38, 1.97, 7.28], [2.02, 0.45, 8.01], [4.45, 4.41, 8.1], [0.47, 1.95, 9.7], [2.92, 2.9, 9.64], [0.46, 4.39, 10.54], [2.89, 0.46, 10.55], [1.97, 2.9, 12.06], [4.41, 1.98, 12.07], [1.97, 0.46, 12.97], [4.4, 4.41, 12.98], [0.48, 1.99, 14.5], [2.89, 2.92, 14.51], [0.49, 4.41, 15.4], [2.91, 0.5, 15.42], [1.98, 2.92, 17.02], [4.44, 1.98, 16.96], [1.96, 0.53, 17.84], [4.38, 4.39, 17.78], [3.42, 1.93, 31.03], [1.8, 0.31, 31.03], [4.23, 4.37, 31.03], [0.99, 2.74, 31.03], [2.61, 3.55, 29.92], [0.18, 1.12, 29.92], [0.99, 4.37, 28.82], [4.23, 2.74, 28.82], [1.8, 1.93, 28.82], [3.42, 0.31, 28.82], [0.18, 1.12, 27.71], [2.61, 3.55, 27.71], [3.42, 1.93, 26.61], [1.8, 0.31, 26.61], [4.23, 4.37, 26.61], [0.99, 2.74, 26.61], [2.61, 3.55, 25.5], [0.18, 1.12, 25.5], [0.99, 4.37, 24.4], [4.23, 2.74, 24.4], [1.8, 1.93, 24.4], [3.42, 0.31, 24.4], [0.18, 1.12, 23.34], [2.61, 3.55, 23.31], [3.43, 1.93, 22.21], [1.79, 0.31, 22.22], [4.24, 4.37, 22.23], [0.99, 2.73, 22.2], [2.61, 3.54, 21.13], [0.18, 1.12, 21.08], [1.01, 4.35, 20.05], [4.23, 2.74, 20.03], [1.76, 1.98, 19.93], [3.38, 0.32, 20.1], [0.12, 1.09, 19.17], [2.66, 3.56, 19.05]], "largest_force_eV_per_A": 0.058}, "run_times": ["structure search with the learned potential PET-MAD and D3 (56 atoms): 156 s on 16 vCPUs (AMD EPYC).", "r²SCAN+rVV10 relaxation of a slab in our DFT code, 7 runs (20 to 56 atoms): 45 to 451 s each on 16 vCPUs (AMD EPYC, Intel Xeon).", "r²SCAN+rVV10 single point of a slab in our DFT code, 7 runs (20 to 56 atoms): 25 to 477 s each on 16 vCPUs (Intel Xeon)."]}